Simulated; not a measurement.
{"formula": "CsBi3Se5", "space_group": "Pnma", "property": "relaxed structure and ground state", "method": {"name": "r²SCAN-L", "program": "VASP 6.6.1", "in_general": "The crystal is relaxed with density functional theory in VASP, a plane-wave PAW code, using r²SCAN-L, a meta-GGA functional that takes the density's Laplacian in place of the orbitals' kinetic energy, with spin. DFT starts from a learned potential's guess (PET-MAD or PET-OMat) where that lies near the starting structure, and from the starting structure too where the guess goes far. A few collinear magnetic orders are tried wherever a moment survives, and the relaxation keeps the starting symmetry unless such an order lowers it. All this is at 0 K, for perfectly ordered crystals, without zero-point energy, spin–orbit coupling, a Hubbard U or long-range dispersion forces. VASP gives the energies, forces and stresses, and our own optimiser moves the atoms and the cell, with the stress corrected for the finite cutoff. With moments it converges badly in VASP at these settings. In our tests on 16 small magnets a tenth of its runs failed, and only four crystals had a result after four or more hours on 16 CPUs. Four elements that it doesn't take here converged in it to energies that seem too low by over 0.1 eV per atom, and a compound could do the same.", "caveats": ["Spin–orbit coupling, which is left out, may narrow or close this gap. In our tests on 266 insulators with bismuth, pooled over methods from PBE and r²SCAN to hybrids and G₀W₀, it took 0.45 eV off the gap in the median, and up to 1.7.", "In our tests this functional took one or more elements, which it isn't run on, to energies that seem too low by over 0.1 eV per atom. A compound could do the same."]}, "values": {"volume_Å3_per_atom": 33.31, "density_g_per_cm3": 6.4, "formation_energy_eV_per_atom": -0.668, "band_gap_eV": 1.21, "least_direct_gap_eV": 1.31, "magnetic_order": "none"}, "structure": {"cell": {"a": 22.896, "b": 4.188, "c": 12.506}, "sites": [["Cs", "4c", 0.2125, 0.25, 0.0104], ["Bi", "4c", 0.0243, 0.25, 0.1362], ["Bi", "4c", 0.1228, 0.25, 0.6949], ["Bi", "4c", 0.4256, 0.25, 0.9065], ["Se", "4c", 0.0619, 0.25, 0.9154], ["Se", "4c", 0.1548, 0.25, 0.4731], ["Se", "4c", 0.3026, 0.25, 0.252], ["Se", "4c", 0.3889, 0.25, 0.6941], ["Se", "4c", 0.4814, 0.25, 0.139]], "relaxed_in": "r²SCAN-L", "starting_structure": "a measured one from the Crystallography Open Database", "before_relaxation": {"space_group": "Pnma", "cell": {"a": 22.74, "b": 4.171, "c": 12.472}, "sites": [["Cs", "4c", 0.212, 0.25, 0.0115], ["Bi", "4c", 0.0238, 0.25, 0.1366], ["Bi", "4c", 0.1237, 0.25, 0.6937], ["Bi", "4c", 0.4255, 0.25, 0.9062], ["Se", "4c", 0.0633, 0.25, 0.9154], ["Se", "4c", 0.1561, 0.25, 0.4714], ["Se", "4c", 0.3011, 0.25, 0.2526], ["Se", "4c", 0.388, 0.25, 0.6942], ["Se", "4c", 0.4808, 0.25, 0.139]]}}, "measured": ["Measured at an unlisted temperature: a = 22.740 Å, b = 4.171 Å and c = 12.472 Å (Kim et al., Chemical Communications, 2006; COD 7100873). The relaxed volume is 1.4% larger. In the measured cell, the relaxed fractional coordinates put every atom within 0.04 Å of its measured place."], "notes_on_the_results": {"notes": ["Relaxed CsBi₃Se₅: space group Pnma, 36 atoms in the primitive cell, 33.31 Å³ per atom, 6.40 g/cm³", "Neighbours: Cs has 8 Se at 3.65 to 3.88 Å. Bi1 and Bi3 have 6 Se at 2.79 to 3.18 Å [BiSe₆ octahedron, uneven bonds, angles 84 to 95°]. Bi2 has 6 Se at 2.79 to 3.25 Å [BiSe₆ octahedron, uneven bonds, angles 80 to 97°]. Se1 has 4 Bi (1 at 2.89, 2 at 2.95 and 1 at 3.09 Å) and 1 Cs at 3.65 Å. Se2 and Se4 have 3 Bi at 2.79 to 2.98 Å and 2 Cs at 3.72 to 3.88 Å. Se3 has 2 Bi at 2.79 Å (97° apart) and 3 Cs (1 at 3.66 and 2 at 3.87 Å). Se5 has 6 Bi at 2.98 to 3.25 Å.", "Formation energy: −0.668 eV per atom, from bcc Cs (space group Im-3m), rhombohedral Bi (space group R-3m) and trigonal Se (space group P3_121).", "Magnetism: no moments survive from a start with parallel spins.", "Band gap (r²SCAN-L): 1.21 eV, indirect, from a point near k = (0, 0.17, 0.22) to the zone-boundary point k = (0, 0, 0.5). At their nearest, the two edges' k-points lie 0.29 Å⁻¹ apart. The least direct gap is 1.31 eV, at a point near k = (0, 0, 0.46). Spin–orbit coupling, which is left out, may narrow or close this gap. In our tests on 266 insulators with bismuth, pooled over methods from PBE and r²SCAN to hybrids and G₀W₀, it took 0.45 eV off the gap in the median, and up to 1.7. Here k is in the reciprocal axes of the conventional cell."]}, "run_times": {"this_calculation": ["The learned potential PET-MAD, first guess at the structure, which DFT may not use (36 atoms): 13 s on 4 vCPUs (AMD EPYC).", "VASP, r²SCAN-L single point, 2 runs (36 atoms): 24 min (6 k-points, spin-polarised, light settings) and 39 min (20 k-points) on 16 vCPUs (AMD EPYC).", "The learned potential PET-OMat, finite-difference Hessian to precondition DFT's relaxation (36 atoms): 13 s on 4 vCPUs (AMD EPYC).", "VASP, r²SCAN-L relaxation (36 atoms, 6 k-points, 3 steps): 39 min on 16 vCPUs (AMD EPYC).", "VASP, r²SCAN-L single point with band energies (36 atoms, 10 k-points, bands at 104 k-points): 1.9 h on 16 vCPUs (AMD EPYC).", "Together these used 57 vCPU-hours."]}}